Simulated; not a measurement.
{"formula": "Ni5SnSe2", "space_group": "I4/mmm", "property": "electron–phonon coupling and superconductivity", "method": {"name": "An attempt at harmonic phonons and their coupling to the electrons by linear response in r²SCAN, without spin–orbit coupling, and then at the isotropic Eliashberg equations, with an assumed μ* of 0.13, the conventional value (arXiv:cond-mat/9604124), which we take at the phonons' root mean square energy", "program": "dft", "known_error": "In our tests on 39 superconductors it gave 0.3 to 5.5 times the measured transition temperature, and typically 1.3 times, on 20 its λ was typically 1.5 times the value inferred from experiment, and a few metals that hardly superconduct, or don't, got transitions of up to 12 K."}, "notes": ["The second relaxation and the linear response have no dispersion forces."], "caution": "Some of these results are doubtful; see the notes after them.", "structure": {"cell": {"a": 3.664, "c": 18.136}, "sites": [["Ni", "2a", 0, 0, 0], ["Ni", "8g", 0, 0.5, 0.102], ["Sn", "2b", 0, 0, 0.5], ["Se", "4e", 0, 0, 0.1801]], "relaxed_in": "r²SCAN+rVV10", "starting_structure": "a calculated one from the Alexandria database"}, "values": {"electron_phonon_coupling_lambda": null, "superconducting_temperature_K": null}, "ground_state": {"method": "r²SCAN+rVV10", "program": "dft", "energy_above_hull_meV_per_atom": 0, "magnetic_order": "antiferromagnetic", "kind_of_order_is_decided_in_this_method": false}, "notes_on_the_results": {"notes": ["No value is given. The ground state has moments, which a run in PBEsol didn't keep, and this calculation is of the crystal without them.", "The run's numbers follow all the same. They may be far off.", "The DFT code relaxed the crystal again in r²SCAN, where its volume is 3.3% larger. Linear response gave its harmonic phonons and their coupling to the electrons, on a mesh that stands for a supercell 11 Å wide. The electrons' smearing of 0.4 eV, with which the phonons were calculated, can hide a weak charge-density wave. For the sums over the Fermi surface, the phonons and their coupling were interpolated onto a much denser mesh.", "Coupling: λ = 0.29, with 0.77 states per eV per atom at r²SCAN's Fermi level. The density of states is averaged over much less than 0.1 eV, and a mean over that range differs from it. The phonons that couple have a logarithmic mean of 14.7 meV and a root mean square of 18.8 meV, so λ⟨ω²⟩ = 104 meV². That product goes inversely as the mass of the atoms that move, so it weighs light atoms most, and compares the strength of scattering only between crystals of like masses. The highest phonon is 38.4 meV.", "Phonons under 15.7 meV give half of λ. By wavevector, the 42% of the zone that couples most strongly gives half. The three lowest of the 24 branches give 27%. By the atoms that move, Ni gives 0.17, Sn gives 0.04 and Se gives 0.09.", "Transition: the isotropic Eliashberg equations give none down to 0.1 K with an assumed repulsion of μ* = 0.13, or even 0.10.", "The coupling makes the electrons 1 + λ = 1.29 times as heavy, and with that their heat capacity over the temperature is γ = 18.72 mJ/(mol K²) per formula unit. The bands alone give a plasma energy of E = 2.8 eV and a Fermi speed of v = 0.25 × 10⁶ m/s, in the mean over directions. With no isotropic transition, no gap, penetration depth or coherence length is given.", "With an eighth of the points on the mesh for the Fermi surface, λ comes out within 1%. The density of states on the mesh for the Fermi surface is 5% above the converged one, so λ is probably about as much too high. The figure that is given for the states at the Fermi level is the converged one, and not the mesh's. The phonons' own mesh wasn't refined. The phonons were calculated directly at none of the wavevectors that would double the primitive cell, so an instability there could be missed.", "The Fermi level lies on a narrow peak, where the density of states is 27% above its mean over about 0.2 eV either way. The smeared phonons don't feel that peak, and scattering would wash it out, so λ may be too high.", "The remaining notes are on the crystal's structure and ground state.", "The magnetic order is undecided, since the lowest states are too close to rank with confidence. DFT often gives a metal weak moments that the real one lacks, so this one's may not be real."]}, "run_times": {"this_property": ["r²SCAN single point (8 atoms, 100 k-points): 6 s on 4 vCPUs (Intel Xeon).", "r²SCAN relaxation (8 atoms, 324 k-points, 6 steps): 25 s on 4 vCPUs (Intel Xeon).", "r²SCAN relaxation (8 atoms, 800 k-points, 5 steps): 11 s on 16 vCPUs (Intel Xeon).", "r²SCAN DFPT electron–phonon coupling with its ground state, Boltzmann resistivity and Eliashberg equations (8 atoms, 243 k-points, 9-point q-mesh, 4,608-point fine k- and q-mesh): 18 min on 60 vCPUs (Intel Xeon).", "Together these used 19 vCPU-hours."]}}